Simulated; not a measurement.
{"formula": "Ca5AuGa4", "space_group": "P4/mmm", "property": "optical response and colour of a metal", "method": {"name": "r²SCAN", "program": "dft", "known_error": "In our tests on 21 metals, its reflectance near 633 nm missed the measured one by 4 percentage points in the median, but by 19 to 28 in copper, TiN and AuAl₂, and in an earlier test by 38 in VN."}, "notes": ["The spectrum is that of independent particles, without local fields or spin–orbit coupling. The free electrons' damping isn't calculated, but taken as 0.1 eV. The transitions between bands are smeared by 0.1 eV, and their lifetimes, which would smooth peaks and dips, are left out.", "A reflectance is a flat surface's at normal incidence, and the colour is that of its mirror reflection in daylight. They and ε are means over polarisations. The film is free-standing and has that mean ε, and the sunlight is AM1.5G. The sphere is far smaller than the wavelength, and a value for a range is a mean over photon energy. The dip is the lowest clear local minimum from 390 to 750 nm, and its place is only rough.", "The lowest plasmon is taken as the first energy at which ε₁ rises through zero with an ε₂ under 2, or under 5 if that zero is sharp. The strongest peak of energy loss can lie far higher. Over 8 eV ε₁ often grazes zero, so the plasmon can be many eV wide, and another zero could have counted. Its energy hasn't been tested against measurement."], "structure": {"cell": {"a": 3.643, "c": 18.163}, "sites": [["Ca", "1a", 0, 0, 0], ["Ca", "2g", 0, 0, 0.2003], ["Ca", "2g", 0, 0, 0.4018], ["Au", "1d", 0.5, 0.5, 0.5], ["Ga", "2h", 0.5, 0.5, 0.1024], ["Ga", "2h", 0.5, 0.5, 0.2987]], "relaxed_in": "r²SCAN", "starting_structure": "a calculated one from the Alexandria database"}, "values": {"unscreened_plasma_energy_of_free_electrons_eV": 5.82, "least_unscreened_plasma_energy_over_polarisations_eV": 5.11, "polarisation_of_plasmon_and_onset": "across c", "lowest_plasmon_eV": 11.31, "interband_onset_eV": null, "reflectance_percent": {"450 nm": 48, "550 nm": 64, "633 nm": 71, "650 nm": 72}, "permittivity_at_633_nm": {"ε1": -11, "ε2": 9.1}, "dip_in_reflectance": {"wavelength_nm": 460, "reflectance_percent": 47}, "interband_ε2": {"0.5 eV": 60, "0.75 eV": 29, "1 eV": 17, "1.25 eV": 14, "1.5 eV": 17, "2 eV": 8.4, "3 eV": 7.3, "5 eV": 4.4}, "plasmonic_quality_−ε1/ε2_at_633_nm": 1.2, "colour_CIELAB": {"L*": 84, "a*": 1, "b*": 13, "C*": 13}, "sunlight_absorbed_by_an_opaque_piece_percent": 29, "daylight_through_a_10_nm_film_percent": 43, "width_of_hyperbolic_range_eV": 0.0, "absorption_of_a_small_sphere_in_water_um2_per_um3": {"400 to 700 nm": 30, "700 to 1350 nm": 4.8}, "mean_interband_ε2_from_800_to_2500_nm": 23}, "ground_state": {"method": "r²SCAN", "program": "dft", "energy_above_hull_meV_per_atom": 54, "magnetic_order": "none"}, "notes_on_the_results": {"notes": ["The free electrons' plasma energy is 5.82 eV (6.1 across c and 5.1 along c). The plasmon is given for light polarised across c, where the crystal conducts best. With the transitions between bands, the lowest plasmon lies at 11.31 eV, where that polarisation's ε₁ rises through zero and ε₂, with the free electrons' part, is 0.38.", "Up to 8 eV, the mean ε₂ of the transitions between bands has a local peak of 8.5 at 2.8 eV. For light polarised across c, the ε₂ of the transitions between bands is already over 1 at 0.3 eV, the lowest energy that is looked at, so no onset is given. A clear window, in which it stays under 1 just above the plasmon, is looked for only where the plasmon lies under 5 eV.", "At 633 nm, depending on the polarisation, it reflects 74% across c and 64% along c, a contrast of 9 points by the unrounded values.", "The absorption of a small sphere of it in water has no strong, clear peak between 0.5 and 5 eV, but rises to 86 μm² per μm³ by 5 eV. The sphere's plasmon needs ε₁ near −3.5 and a small ε₂."]}, "run_times": {"this_property": ["r²SCAN single point with independent-particle optics (10 atoms, 288 k-points, 157 bands, k·p interpolation between the k-points): 1.8 min on 4 vCPUs (AMD EPYC)."]}}